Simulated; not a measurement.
{"material": "amorphous SiO₂/largely crystalline HfO₂ with an oxide layer of 50% Ho and 50% W", "family": "dipole layers between amorphous silica and largely crystalline hafnia", "design": {"dopant": "W", "codopant": "Ho", "share": 50}, "added_cations_1e14_per_cm2": {"Ho": 3.63, "W": 3.63}, "method": "Learned potentials made this structure. NEP89 quenched the two films, and PET-MAD relaxed them, and then, with every mass set to 25 u, melted the middle of the stack at 5000 K, held it at 3200 K for 4.5 ps, cooled it to 1400 K in 9 ps and then to 100 K, and relaxed it. r²SCAN in our DFT code at 500 eV (PAW, Γ point, dipole correction) then relaxed it for up to 12 steps, towards 0.12 eV/Å. Atoms tagged 0 stayed where the potentials put them, and those tagged 2 moved as one body. The undoped stacks' and crystalline oxides' values were calculated beforehand in our DFT code, with the same PAW files. A threshold shift is the vacuum step of a blank, which is the same stack with a layer of HfO₂, less this stack's. The learned potential is poor for open 4f shells, so it melted Y in place of Ho, and only the DFT relaxation tells the two apart. There Ho is trivalent, with its 4f electrons held in the core, so their levels are left out of the gap.", "check_against_measurements": "This method missed its check: for six elements, differences between mean shifts were 0.32 V off, where 0.25 was allowed and predicting no change gives 0.44. That supports a large change's direction, and not its size. The other quantities are unchecked. No measured shift was compared for Ho. No measured shift was compared for W.", "limits": "There is no silicon channel, gate metal or fixed charge, and the layer was put at the interface by hand. The potentials have no explicit long-range electrostatics. PET-MAD's energies favour large dipoles more than r²SCAN's do, so it probably exaggerates differences between layers. The slab's free faces can set its gap. The melt's height is fixed by an assumed volume for each oxide, which the added thickness mostly repeats.", "note": "This is one small glass. Its step scatters from glass to glass by 0.6 to 1.2 V, depending on the layer, so only the mean of many is a prediction. A state's shares are as our DFT code divides it among the atoms, and another division would give other shares.", "caution": "Some of these results are doubtful; see the notes after them.", "zero_of_the_shifts": "The blank only adds HfO₂ to HfO₂, which should shift nothing, yet its vacuum step lies 0.26 ± 0.05 V from that of the stack with no layer, for an unknown cause. So the zero of these shifts is unsure by about that much, and those from the blank were mostly more negative than the measured ones. This layer's mean shift is negative from the blank and positive from the stack with no layer, so the calculation doesn't show which way it moves a threshold.", "threshold_shift_of_all_cells_V": {"mean": -0.226, "standard_error": 0.082, "cells": 126, "mean_from_the_stack_with_no_layer": 0.037}, "r2SCAN": {"vacuum_step_hafnia_less_silica_eV": -1.819, "slab_gap_eV": 3.027, "highest_filled_state_shares": {"O": 0.97, "Si": 0.01, "Hf": 0.0, "Ho": 0.01, "W": 0.01}, "lowest_empty_state_shares": {"O": 0.39, "Si": 0.0, "Hf": 0.06, "Ho": 0.01, "W": 0.54}, "threshold_shift_V": 0.174, "largest_force_left_eV_per_angstrom": 0.089, "dopants": {"Ho": {"effective_coordination_number": 5.0, "oxygen_bond_angstrom": 2.242, "share_of_its_oxygens_on_Si": 0.05, "share_of_its_oxygens_on_Hf": 0.75}, "W": {"effective_coordination_number": 4.77, "oxygen_bond_angstrom": 1.847, "share_of_its_oxygens_on_Si": 0.25, "share_of_its_oxygens_on_Hf": 0.5}}, "Si_O_Si_bridges": 44, "oxygens_on_one_Si": 8, "O_O_bonds": 0}, "structure_from_the_learned_potentials": {"cell_angstrom": [10.5, 10.5, 30.0], "elements": "O Si Si O O Si Si O O Si O O Si O O O O O Si O O O O O O O O O Si O O Si O O O Si Si O O O Si O O O Si O O Si O O Si Si Si O Si O O O O Si O O Si Si Si O Si Si O O O O O O Hf O Hf Hf O O O O Hf Hf O Hf O O O O O O Hf Hf O O Hf Hf O O Hf O O Hf Hf O O O O Hf Hf O O Hf O O Hf O O O O O Hf O O Hf O Hf O Hf O O O O Hf O O O Hf O O O O Hf Ho O O W O O O O W O O O O Ho O O W O O O O W Ho O Ho O", "tags": "01110100000101101000111101010101000000001111011110100011100101011101100111221122212122111222121122112212222111121121112212121211122222121122112111111111111111111111111111", "positions_angstrom": [[0.079, 10.281, 7.748], [8.275, 0.993, 14.31], [7.756, 5.455, 10.74], [0.986, 3.708, 9.927], [1.404, 2.57, 7.545], [6.554, 3.16, 9.246], [5.028, 10.358, 7.113], [2.867, 2.865, 5.434], [10.083, 4.404, 7.768], [9.795, 4.608, 6.157], [2.537, 8.238, 8.517], [7.568, 2.365, 10.262], [1.362, 2.436, 5.923], [9.175, 8.997, 11.743], [5.246, 2.938, 12.29], [9.0, 10.304, 5.589], [7.685, 7.06, 10.568], [5.268, 10.115, 8.692], [1.043, 3.939, 8.344], [8.203, 4.44, 5.806], [0.717, 9.102, 10.106], [5.428, 5.974, 11.838], [9.791, 2.931, 11.752], [4.73, 0.336, 11.136], [4.459, 1.349, 6.809], [0.946, 0.074, 12.17], [0.972, 0.906, 5.533], [4.593, 8.166, 10.467], [0.024, 10.211, 6.111], [0.777, 5.126, 12.195], [4.045, 9.175, 6.58], [4.471, 1.933, 11.19], [6.815, 3.069, 7.589], [0.403, 8.743, 5.59], [2.076, 5.134, 7.95], [9.358, 0.05, 8.801], [3.682, 5.298, 8.172], [0.218, 3.483, 5.396], [10.279, 6.094, 5.707], [7.656, 1.917, 5.47], [4.266, 6.642, 10.957], [0.822, 7.874, 12.497], [9.299, 5.097, 10.417], [6.802, 9.494, 10.822], [0.621, 7.326, 6.33], [3.971, 5.596, 9.738], [4.921, 3.272, 16.706], [5.312, 9.617, 10.243], [8.708, 9.086, 9.147], [2.228, 7.192, 6.119], [0.288, 9.203, 11.681], [4.264, 2.882, 6.281], [7.805, 0.562, 6.335], [8.265, 0.832, 7.88], [8.744, 1.803, 11.251], [5.069, 2.588, 9.787], [6.786, 4.729, 9.634], [6.435, 10.212, 6.33], [4.238, 3.925, 7.538], [1.432, 6.555, 11.777], [4.31, 6.599, 7.418], [1.166, 6.614, 10.175], [3.308, 7.849, 7.128], [10.47, 4.225, 11.09], [1.112, 7.864, 9.157], [9.568, 0.846, 10.195], [7.058, 3.302, 6.018], [8.117, 8.61, 10.58], [3.017, 6.639, 11.986], [5.545, 3.432, 5.401], [0.199, 7.421, 7.914], [8.2, 1.176, 12.655], [0.911, 5.767, 19.588], [9.139, 10.203, 14.731], [4.255, 3.81, 23.078], [0.373, 3.813, 24.552], [0.521, 0.637, 18.572], [7.834, 5.744, 20.579], [5.67, 5.565, 22.595], [3.14, 5.56, 22.79], [2.815, 0.309, 24.601], [8.733, 6.0, 18.749], [6.918, 2.059, 24.178], [2.769, 5.439, 20.453], [8.392, 5.56, 22.79], [6.919, 9.059, 24.178], [1.695, 3.694, 20.882], [4.09, 0.289, 21.047], [7.924, 4.334, 16.726], [8.064, 7.309, 24.602], [5.624, 3.813, 24.55], [5.668, 2.063, 22.593], [0.204, 3.095, 15.672], [1.67, 9.058, 24.18], [6.722, 4.039, 20.263], [2.139, 3.634, 16.046], [1.669, 5.559, 24.181], [4.256, 7.31, 23.079], [9.966, 5.085, 15.142], [1.679, 2.4, 18.739], [1.669, 2.059, 24.178], [0.373, 0.313, 24.552], [2.279, 10.197, 17.294], [9.506, 3.81, 23.078], [9.505, 7.312, 23.078], [0.373, 7.315, 24.554], [0.418, 2.064, 22.595], [9.199, 3.949, 20.836], [7.502, 0.513, 20.684], [3.153, 8.459, 17.629], [10.299, 7.494, 19.085], [3.142, 9.059, 22.79], [5.924, 5.469, 17.914], [0.258, 3.806, 19.491], [8.065, 0.309, 24.601], [4.141, 3.814, 20.857], [7.844, 2.283, 20.053], [9.273, 7.271, 20.893], [2.814, 7.307, 24.603], [3.141, 2.062, 22.789], [4.166, 2.005, 18.894], [8.391, 9.061, 22.79], [6.833, 2.716, 16.183], [2.815, 3.809, 24.604], [6.665, 3.896, 14.478], [9.505, 0.311, 23.077], [6.887, 2.369, 18.278], [5.205, 3.77, 18.899], [10.098, 9.416, 18.282], [4.254, 0.311, 23.077], [5.623, 0.314, 24.551], [0.42, 5.565, 22.596], [8.391, 2.061, 22.788], [5.622, 7.313, 24.554], [2.856, 9.157, 20.63], [0.42, 9.063, 22.594], [9.656, 1.95, 19.255], [7.733, 6.88, 16.442], [6.92, 5.559, 24.18], [5.67, 9.063, 22.595], [10.362, 4.234, 17.494], [1.62, 0.295, 20.279], [8.065, 3.809, 24.603], [2.918, 2.022, 20.435], [3.126, 1.844, 16.808], [0.416, 1.303, 16.625], [7.252, 8.79, 18.418], [5.761, 4.499, 13.076], [5.092, 7.825, 16.994], [8.868, 2.353, 15.083], [3.448, 1.483, 14.532], [2.972, 1.904, 11.851], [9.224, 5.584, 16.675], [1.724, 10.125, 14.481], [3.543, 7.246, 21.06], [2.515, 7.098, 16.425], [4.458, 5.143, 14.128], [0.206, 9.459, 15.882], [1.799, 8.163, 19.173], [6.803, 1.064, 15.05], [2.095, 1.072, 13.421], [6.45, 7.016, 19.901], [7.491, 4.858, 12.246], [0.926, 2.306, 13.91], [4.286, 9.055, 19.239], [6.562, 7.217, 17.82], [6.25, 9.359, 20.328], [10.27, 7.148, 17.026], [3.598, 5.248, 16.251], [3.524, 5.048, 18.651]]}, "structure_after_r2SCAN": {"cell_angstrom": [10.5, 10.5, 30.0], "elements": "O Si Si O O Si Si O O Si O O Si O O O O O Si O O O O O O O O O Si O O Si O O O Si Si O O O Si O O O Si O O Si O O Si Si Si O Si O O O O Si O O Si Si Si O Si Si O O O O O O Hf O Hf Hf O O O O Hf Hf O Hf O O O O O O Hf Hf O O Hf Hf O O Hf O O Hf Hf O O O O Hf Hf O O Hf O O Hf O O O O O Hf O O Hf O Hf O Hf O O O O Hf O O O Hf O O O O Hf Ho O O W O O O O W O O O O Ho O O W O O O O W Ho O Ho O", "tags": "01110100000101101000111101010101000000001111011110100011100101011101100111221122212122111222121122112212222111121121112212121211122222121122112111111111111111111111111111", "positions_angstrom": [[0.079, 10.281, 7.748], [8.543, 0.922, 14.239], [7.831, 5.479, 10.646], [1.018, 3.687, 9.922], [1.404, 2.57, 7.545], [6.604, 3.132, 9.219], [5.028, 10.358, 7.113], [2.867, 2.865, 5.434], [10.083, 4.404, 7.768], [9.795, 4.608, 6.157], [2.537, 8.238, 8.517], [7.576, 2.339, 10.276], [1.362, 2.436, 5.923], [9.185, 8.932, 11.718], [5.142, 3.083, 12.089], [9.0, 10.304, 5.589], [7.716, 7.058, 10.422], [5.268, 10.115, 8.692], [1.043, 3.939, 8.344], [8.203, 4.44, 5.806], [0.706, 9.077, 10.096], [5.525, 5.994, 11.697], [9.785, 2.967, 11.73], [4.831, 0.368, 11.155], [4.459, 1.349, 6.809], [0.93, 0.065, 12.127], [0.972, 0.906, 5.533], [4.56, 8.199, 10.468], [0.024, 10.211, 6.111], [0.83, 5.116, 12.175], [4.045, 9.175, 6.58], [4.509, 1.954, 11.044], [6.815, 3.069, 7.589], [0.403, 8.743, 5.59], [2.076, 5.134, 7.95], [9.358, 0.05, 8.801], [3.682, 5.298, 8.172], [0.218, 3.483, 5.396], [10.279, 6.094, 5.707], [7.656, 1.917, 5.47], [4.294, 6.652, 10.928], [0.858, 7.865, 12.502], [9.375, 5.122, 10.352], [6.813, 9.453, 10.815], [0.621, 7.326, 6.33], [3.962, 5.596, 9.732], [5.338, 3.508, 16.448], [5.329, 9.622, 10.24], [8.708, 9.097, 9.121], [2.228, 7.192, 6.119], [0.291, 9.178, 11.669], [4.264, 2.882, 6.281], [7.805, 0.562, 6.335], [8.265, 0.832, 7.88], [8.793, 1.798, 11.226], [5.114, 2.534, 9.639], [6.842, 4.694, 9.612], [6.435, 10.212, 6.33], [4.238, 3.925, 7.538], [1.487, 6.548, 11.776], [4.31, 6.599, 7.418], [1.225, 6.613, 10.178], [3.308, 7.849, 7.128], [10.51, 4.233, 11.07], [1.122, 7.85, 9.151], [9.614, 0.858, 10.168], [7.058, 3.302, 6.018], [8.13, 8.596, 10.539], [3.074, 6.616, 12.001], [5.545, 3.432, 5.401], [0.199, 7.421, 7.914], [8.313, 1.106, 12.61], [1.439, 5.899, 19.09], [9.489, 10.17, 14.569], [4.873, 4.03, 22.63], [0.991, 4.032, 24.104], [1.027, 0.76, 18.178], [8.304, 5.983, 20.192], [6.288, 5.785, 22.147], [3.758, 5.78, 22.342], [3.432, 0.528, 24.153], [9.176, 6.2, 18.352], [7.536, 2.279, 23.73], [3.264, 5.647, 20.059], [9.01, 5.78, 22.342], [7.537, 9.278, 23.731], [2.236, 3.887, 20.468], [4.691, 0.475, 20.605], [8.14, 4.541, 16.242], [8.682, 7.528, 24.154], [6.242, 4.033, 24.102], [6.285, 2.282, 22.145], [0.518, 3.18, 15.36], [2.288, 9.277, 23.732], [7.281, 4.238, 19.983], [2.436, 3.831, 15.734], [2.287, 5.778, 23.733], [4.874, 7.53, 22.632], [10.281, 5.164, 14.794], [2.174, 2.559, 18.34], [2.287, 2.279, 23.73], [0.991, 0.532, 24.104], [2.798, 10.476, 16.996], [10.124, 4.03, 22.63], [10.123, 7.531, 22.631], [0.99, 7.534, 24.106], [1.036, 2.283, 22.147], [9.776, 4.151, 20.441], [8.126, 0.674, 20.349], [3.626, 8.708, 17.197], [10.824, 7.596, 18.648], [3.76, 9.279, 22.342], [6.498, 5.734, 17.856], [0.782, 3.939, 19.084], [8.682, 0.528, 24.153], [4.684, 4.051, 20.452], [8.414, 2.482, 19.802], [9.881, 7.439, 20.461], [3.432, 7.526, 24.155], [3.759, 2.281, 22.341], [4.661, 2.199, 18.533], [9.009, 9.28, 22.342], [7.198, 2.742, 15.963], [3.433, 4.029, 24.156], [6.812, 3.574, 14.123], [10.123, 0.53, 22.629], [7.386, 2.569, 18.042], [5.736, 3.969, 18.586], [10.631, 9.514, 17.855], [4.872, 0.53, 22.63], [6.24, 0.534, 24.103], [1.038, 5.784, 22.148], [9.009, 2.281, 22.34], [6.24, 7.533, 24.106], [3.402, 9.34, 20.201], [1.037, 9.283, 22.146], [10.191, 2.073, 18.955], [8.116, 7.091, 16.074], [7.538, 5.778, 23.732], [6.288, 9.283, 22.148], [10.576, 4.314, 17.163], [2.172, 0.481, 19.896], [8.683, 4.028, 24.155], [3.422, 2.194, 20.04], [3.536, 2.09, 16.477], [0.862, 1.453, 16.297], [7.562, 9.133, 17.898], [5.924, 4.516, 12.92], [5.462, 7.841, 16.605], [9.139, 2.334, 14.942], [3.642, 1.626, 14.224], [2.959, 1.871, 11.542], [9.516, 5.697, 16.306], [2.127, 10.091, 14.242], [4.098, 7.442, 20.628], [2.801, 7.381, 16.064], [4.869, 5.312, 14.106], [0.598, 9.334, 15.568], [2.319, 8.332, 18.778], [7.124, 0.954, 15.063], [2.282, 1.069, 13.185], [7.064, 7.429, 19.609], [7.628, 4.968, 12.196], [1.113, 2.323, 13.631], [4.793, 9.249, 18.791], [6.997, 7.468, 17.472], [6.733, 9.671, 19.884], [10.649, 7.237, 16.575], [3.817, 5.471, 16.023], [4.016, 5.254, 18.267]]}, "notes_on_the_results": {"known_limit": "Where our DFT code holds a lanthanide's 4f shell in the core, it uses pslibrary's PAW files with an added f projector. That projector was set by agreement with VASP, so a repeat in VASP isn't wholly independent. "}, "run_times": ["melt and quench of 2 cells with the learned potential PET-MAD, 64 runs (170 atoms): 2,266 to 6,085 s each on 4 vCPUs (AMD EPYC, Intel Xeon).", "r²SCAN relaxation in our DFT code, 127 runs (170 atoms): 151 to 2,371 s each on 16 vCPUs (AMD EPYC, Intel Xeon).", "HSE06 single point in our DFT code, 4 runs (170 atoms): 523 to 592 s each on 16 vCPUs (AMD EPYC)."]}